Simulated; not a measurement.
{"material": "amorphous SiO₂/largely crystalline HfO₂ with an oxide layer of 50% Ca and 50% Na", "family": "dipole layers between amorphous silica and largely crystalline hafnia", "design": {"dopant": "Na", "codopant": "Ca", "share": 50}, "added_cations_1e14_per_cm2": {"Ca": 3.63, "Na": 3.63}, "method": "Learned potentials made this structure. NEP89 quenched the two films, and PET-MAD relaxed them, and then, with every mass set to 25 u, melted the middle of the stack at 5000 K, held it at 3200 K for 4.5 ps, cooled it to 1400 K in 9 ps and then to 100 K, and relaxed it. r²SCAN at 500 eV (PAW, Γ point, dipole correction) then relaxed it for up to 12 steps, towards 0.12 eV/Å. Atoms tagged 0 stayed where the potentials put them, and those tagged 2 moved as one body. The undoped stacks' and crystalline oxides' values were calculated beforehand in the DFT code, with the same PAW files. A threshold shift is the vacuum step of a blank, which is the same stack with a layer of HfO₂, less this stack's.", "check_against_measurements": "This method missed its check: for six elements, differences between mean shifts were 0.32 V off, where 0.25 was allowed and predicting no change gives 0.44. That supports a large change's direction, and not its size. The other quantities are unchecked. No measured shift was compared for Ca. No measured shift was compared for Na.", "limits": "There is no silicon channel, gate metal or fixed charge, and the layer was put at the interface by hand. The potentials have no explicit long-range electrostatics. PET-MAD's energies favour large dipoles more than r²SCAN's do, so it probably exaggerates differences between layers. The slab's free faces can set its gap. The melt's height is fixed by an assumed volume for each oxide, which the added thickness mostly repeats.", "note": "This is one small glass. Its step scatters from glass to glass by 0.6 to 1.2 V, depending on the layer, so only the mean of many is a prediction. A state's shares are as the DFT code divides it among the atoms, and another division would give other shares.", "zero_of_the_shifts": "The blank only adds HfO₂ to HfO₂, which should shift nothing, yet its vacuum step lies 0.26 ± 0.05 V from that of the stack with no layer, for an unknown cause. So the zero of these shifts is unsure by about that much, and those from the blank were mostly more negative than the measured ones.", "threshold_shift_of_all_cells_V": {"mean": -1.185, "standard_error": 0.087, "cells": 128, "mean_from_the_stack_with_no_layer": -0.92}, "r2SCAN": {"vacuum_step_hafnia_less_silica_eV": -0.691, "slab_gap_eV": 4.3, "highest_filled_state_shares": {"O": 0.94, "Si": 0.0, "Hf": 0.05, "Na": 0.01, "Ca": 0.0}, "lowest_empty_state_shares": {"O": 0.39, "Si": 0.0, "Hf": 0.61, "Na": 0.0, "Ca": 0.0}, "threshold_shift_V": -0.809, "largest_force_left_eV_per_angstrom": 0.074, "dopants": {"Ca": {"effective_coordination_number": 4.59, "oxygen_bond_angstrom": 2.359, "share_of_its_oxygens_on_Si": 0.56, "share_of_its_oxygens_on_Hf": 0.56}, "Na": {"effective_coordination_number": 4.07, "oxygen_bond_angstrom": 2.303, "share_of_its_oxygens_on_Si": 0.44, "share_of_its_oxygens_on_Hf": 0.67}}, "Si_O_Si_bridges": 43, "oxygens_on_one_Si": 10, "O_O_bonds": 0}, "structure_from_the_learned_potentials": {"cell_angstrom": [10.5, 10.5, 29.0], "elements": "O Si O O O O Si O O O Si O O O Si O O Si O Si O Si O O O Si O Si Si O Si Si O O O O Si O O O O O Si O O O O O Si Si Si Si O O O O O O O O Si O O Si Si Si O O Si O Si O O Hf O Hf Hf Hf Hf O Hf O Hf Hf O O Hf O Hf O Hf O Hf O O Hf O O O Hf O Hf O O O O O O O O O O Hf O O O O O O O O O O O Hf Hf Hf O Hf O O Hf O O O O Hf O Hf O Hf O O O Na O Ca O Na Ca O Ca Na Na O O O Ca", "tags": "01010000100110100100010101110100001000111101111011010101101111101001001111221122122112121211222211111221222112212122211112221221111212111222212111111111111111", "positions_angstrom": [[2.121, 7.28, 5.463], [6.729, 8.573, 10.084], [10.264, 1.556, 8.198], [2.543, 9.639, 17.735], [2.691, 8.242, 7.953], [8.355, 8.876, 7.018], [4.831, 10.38, 6.347], [0.05, 10.174, 6.238], [8.895, 0.879, 10.574], [6.27, 8.581, 8.586], [0.687, 0.964, 6.975], [1.976, 9.53, 11.523], [1.674, 2.676, 9.956], [10.127, 7.461, 5.834], [1.332, 8.059, 11.53], [0.096, 8.623, 8.25], [5.405, 4.219, 6.613], [5.29, 5.901, 10.42], [1.073, 3.748, 7.803], [0.381, 2.865, 8.957], [3.674, 9.359, 5.769], [8.681, 2.48, 10.963], [3.021, 3.514, 5.94], [6.516, 9.964, 10.953], [0.8, 4.905, 5.479], [5.951, 3.724, 16.261], [4.28, 3.115, 10.853], [5.782, 3.258, 11.602], [0.868, 6.426, 6.047], [6.032, 4.872, 11.399], [1.425, 3.586, 6.228], [3.498, 0.993, 8.57], [4.831, 1.484, 5.873], [4.603, 10.494, 7.939], [8.358, 8.686, 10.231], [6.742, 6.724, 6.856], [9.913, 8.779, 6.788], [4.023, 2.496, 8.172], [3.48, 0.599, 10.129], [2.138, 4.249, 12.02], [8.475, 9.815, 12.697], [7.069, 2.678, 10.757], [6.857, 8.356, 7.1], [3.744, 6.001, 10.898], [1.998, 6.993, 12.56], [9.626, 3.33, 9.89], [7.448, 9.746, 15.448], [1.055, 6.288, 7.666], [2.912, 5.699, 12.246], [4.287, 6.248, 14.917], [1.317, 7.613, 8.556], [9.537, 8.683, 13.293], [0.813, 2.128, 5.825], [10.321, 8.236, 11.965], [2.126, 0.716, 7.717], [4.142, 10.296, 12.774], [2.457, 1.676, 12.186], [6.137, 9.443, 6.104], [5.664, 2.655, 13.058], [1.419, 7.321, 10.109], [3.109, 0.183, 11.663], [9.174, 2.714, 12.463], [3.796, 5.515, 13.562], [5.452, 5.758, 7.226], [8.187, 10.069, 11.126], [3.242, 7.932, 6.435], [4.287, 6.706, 6.62], [5.978, 7.342, 10.802], [4.372, 2.923, 6.629], [5.309, 5.519, 8.833], [2.713, 2.954, 11.155], [5.345, 7.396, 18.002], [4.174, 9.663, 19.768], [0.79, 5.995, 17.942], [2.517, 3.426, 21.516], [4.267, 4.841, 22.002], [4.146, 5.82, 17.776], [9.409, 3.474, 19.238], [4.267, 10.088, 22.015], [6.022, 5.953, 21.721], [6.234, 8.737, 19.436], [9.516, 3.423, 21.52], [0.767, 4.838, 22.002], [2.247, 8.662, 19.407], [4.559, 2.007, 19.346], [2.517, 0.701, 21.719], [9.423, 8.898, 19.404], [4.266, 8.714, 23.487], [4.112, 0.447, 17.88], [7.763, 3.465, 23.474], [5.969, 8.714, 16.186], [5.886, 4.374, 17.81], [9.518, 2.172, 23.104], [2.516, 8.674, 21.532], [4.264, 3.469, 23.472], [0.768, 10.086, 22.015], [9.586, 4.934, 17.871], [2.69, 6.79, 18.715], [2.51, 1.812, 18.017], [1.216, 2.724, 16.616], [7.526, 7.316, 16.41], [7.769, 4.838, 22.005], [0.767, 6.272, 23.532], [7.754, 10.044, 19.959], [4.268, 1.03, 23.532], [6.014, 3.428, 21.518], [6.015, 8.676, 21.532], [0.868, 4.306, 19.796], [7.734, 4.592, 19.948], [0.768, 1.028, 23.533], [0.77, 3.467, 23.472], [7.404, 3.758, 15.63], [2.518, 7.419, 23.111], [4.202, 4.663, 19.728], [7.773, 6.272, 23.535], [9.517, 0.695, 21.724], [6.019, 0.701, 21.721], [0.737, 9.903, 19.952], [2.331, 4.377, 17.591], [8.834, 7.447, 14.026], [7.763, 2.254, 18.947], [9.518, 5.951, 21.717], [9.515, 8.672, 21.53], [4.267, 6.274, 23.531], [6.181, 3.217, 19.468], [7.766, 10.086, 22.017], [6.018, 2.176, 23.102], [3.225, 6.663, 16.068], [2.742, 3.274, 19.388], [10.263, 2.276, 17.842], [5.219, 7.527, 14.634], [2.518, 2.177, 23.101], [0.388, 7.451, 19.226], [2.516, 5.953, 21.716], [0.038, 6.995, 16.408], [7.858, 7.626, 19.335], [9.076, 8.444, 15.96], [7.768, 1.027, 23.537], [9.519, 7.419, 23.111], [0.768, 8.714, 23.487], [6.019, 7.422, 23.113], [1.85, 1.449, 15.2], [7.763, 8.713, 23.488], [0.327, 3.861, 15.248], [7.615, 2.078, 14.05], [4.987, 5.0, 15.735], [2.018, 9.589, 15.561], [5.175, 2.312, 16.311], [5.867, 8.861, 12.941], [0.649, 2.613, 13.476], [4.334, 10.126, 15.925], [4.226, 1.435, 14.404], [8.043, 0.788, 17.363], [7.538, 5.93, 18.134], [10.417, 9.382, 14.475], [6.02, 10.002, 17.878], [9.505, 9.552, 17.541], [9.073, 5.301, 15.399]]}, "structure_after_r2SCAN": {"cell_angstrom": [10.5, 10.5, 29.0], "elements": "O Si O O O O Si O O O Si O O O Si O O Si O Si O Si O O O Si O Si Si O Si Si O O O O Si O O O O O Si O O O O O Si Si Si Si O O O O O O O O Si O O Si Si Si O O Si O Si O O Hf O Hf Hf Hf Hf O Hf O Hf Hf O O Hf O Hf O Hf O Hf O O Hf O O O Hf O Hf O O O O O O O O O O Hf O O O O O O O O O O O Hf Hf Hf O Hf O O Hf O O O O Hf O Hf O Hf O O O Na O Ca O Na Ca O Ca Na Na O O O Ca", "tags": "01010000100110100100010101110100001000111101111011010101101111101001001111221122122112121211222211111221222112212122211112221221111212111222212111111111111111", "positions_angstrom": [[2.121, 7.28, 5.463], [6.744, 8.562, 10.086], [10.264, 1.556, 8.198], [2.446, 9.914, 17.9], [2.691, 8.242, 7.953], [8.355, 8.876, 7.018], [4.831, 10.38, 6.347], [0.05, 10.174, 6.238], [8.933, 0.848, 10.64], [6.27, 8.581, 8.586], [0.687, 0.964, 6.975], [1.99, 9.524, 11.57], [1.672, 2.755, 9.979], [10.127, 7.461, 5.834], [1.311, 8.069, 11.564], [0.096, 8.623, 8.25], [5.405, 4.219, 6.613], [5.306, 5.891, 10.424], [1.073, 3.748, 7.803], [0.381, 2.865, 8.957], [3.674, 9.359, 5.769], [8.7, 2.454, 11.005], [3.021, 3.514, 5.94], [6.531, 9.956, 10.948], [0.8, 4.905, 5.479], [5.862, 3.954, 16.393], [4.281, 3.076, 10.89], [5.784, 3.243, 11.632], [0.868, 6.426, 6.047], [6.055, 4.845, 11.376], [1.425, 3.586, 6.228], [3.498, 0.993, 8.57], [4.831, 1.484, 5.873], [4.603, 10.494, 7.939], [8.374, 8.668, 10.243], [6.742, 6.724, 6.856], [9.913, 8.779, 6.788], [4.023, 2.496, 8.172], [3.432, 0.6, 10.13], [2.222, 4.264, 12.127], [8.425, 9.761, 12.738], [7.075, 2.619, 10.823], [6.857, 8.356, 7.1], [3.765, 6.003, 10.921], [1.973, 6.976, 12.56], [9.608, 3.299, 9.89], [7.404, 9.971, 15.553], [1.055, 6.288, 7.666], [2.967, 5.739, 12.3], [4.289, 6.487, 14.984], [1.317, 7.613, 8.556], [9.536, 8.716, 13.4], [0.813, 2.128, 5.825], [10.321, 8.252, 12.07], [2.126, 0.716, 7.717], [4.147, 10.402, 12.801], [2.386, 1.688, 12.196], [6.137, 9.443, 6.104], [5.651, 2.724, 13.119], [1.381, 7.36, 10.12], [3.084, 0.217, 11.69], [9.204, 2.727, 12.492], [3.869, 5.707, 13.619], [5.452, 5.758, 7.226], [8.2, 10.038, 11.162], [3.242, 7.932, 6.435], [4.287, 6.706, 6.62], [6.005, 7.323, 10.791], [4.372, 2.923, 6.629], [5.309, 5.519, 8.833], [2.706, 2.973, 11.198], [5.274, 7.635, 18.146], [4.082, 9.946, 19.916], [0.686, 6.24, 18.197], [2.412, 3.72, 21.675], [4.162, 5.134, 22.161], [4.051, 6.097, 17.864], [9.303, 3.748, 19.392], [4.162, 10.381, 22.174], [5.917, 6.246, 21.881], [6.148, 9.007, 19.595], [9.411, 3.716, 21.679], [0.662, 5.131, 22.161], [2.14, 8.938, 19.571], [4.481, 2.278, 19.494], [2.412, 0.994, 21.878], [9.327, 9.171, 19.564], [4.161, 9.007, 23.646], [4.03, 0.694, 18.04], [7.658, 3.758, 23.634], [5.93, 8.956, 16.322], [5.76, 4.6, 17.939], [9.413, 2.465, 23.263], [2.411, 8.968, 21.691], [4.159, 3.762, 23.632], [0.663, 10.379, 22.174], [9.454, 5.201, 18.026], [2.602, 7.087, 18.795], [2.456, 2.082, 18.17], [1.164, 2.936, 16.748], [7.49, 7.572, 16.578], [7.664, 5.132, 22.164], [0.662, 6.566, 23.692], [7.656, 10.324, 20.105], [4.163, 1.323, 23.691], [5.909, 3.721, 21.677], [5.91, 8.969, 21.691], [0.767, 4.634, 19.945], [7.628, 4.868, 20.102], [0.663, 1.322, 23.693], [0.665, 3.76, 23.632], [7.328, 3.976, 15.788], [2.413, 7.713, 23.27], [4.101, 4.946, 19.867], [7.668, 6.565, 23.694], [9.412, 0.988, 21.883], [5.914, 0.994, 21.88], [0.638, 10.191, 20.106], [2.227, 4.642, 17.728], [8.854, 7.514, 14.202], [7.664, 2.541, 19.08], [9.414, 6.244, 21.876], [9.41, 8.965, 21.69], [4.162, 6.567, 23.69], [6.087, 3.495, 19.629], [7.661, 10.379, 22.176], [5.913, 2.47, 23.262], [3.201, 6.945, 16.102], [2.661, 3.558, 19.536], [10.218, 2.566, 18.016], [5.246, 7.751, 14.726], [2.413, 2.47, 23.26], [0.307, 7.721, 19.457], [2.411, 6.246, 21.876], [0.003, 7.253, 16.632], [7.767, 7.898, 19.502], [9.034, 8.675, 16.096], [7.663, 1.32, 23.696], [9.414, 7.712, 23.27], [0.663, 9.007, 23.646], [5.914, 7.715, 23.272], [1.814, 1.625, 15.352], [7.658, 9.006, 23.648], [0.243, 3.992, 15.341], [7.616, 2.375, 14.173], [4.936, 5.25, 15.855], [1.986, 9.687, 15.74], [5.064, 2.554, 16.395], [5.929, 9.052, 13.035], [0.64, 2.707, 13.598], [4.259, 10.311, 16.069], [4.202, 1.534, 14.506], [7.986, 1.042, 17.521], [7.405, 6.199, 18.296], [10.386, 9.506, 14.546], [5.951, 10.248, 18.009], [9.433, 9.786, 17.681], [9.045, 5.496, 15.614]]}, "run_times": ["melt and quench of 2 cells with the learned potential PET-MAD, 64 runs (158 atoms): 2,185 to 5,118 s each on 4 vCPUs (AMD EPYC, Intel Xeon).", "r²SCAN relaxation, 128 runs (158 atoms): 114 to 1,376 s each on 16 vCPUs (AMD EPYC, Intel Xeon).", "HSE06 single point, 4 runs (158 atoms): 381 to 628 s each on 16 vCPUs (AMD EPYC)."]}